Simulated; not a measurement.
{"formula": "NbSb3(PO4)6", "space_group": "R3", "property": "Mössbauer parameters", "of": {"nucleus": "121Sb"}, "method": {"name": "r²SCAN", "program": "dft", "known_error": "In our tests its isomer shifts missed 16 measured ones by 0.5 mm/s on average, and its quadrupole couplings missed 83 measured ones of various elements, three of them Sb's, by 10% in the median."}, "notes": ["The parameters are for atoms at rest. Velocities are for the γ ray of 37.13 keV. The coupling is eQVzz, for the ground level's tabulated quadrupole moment Q of −543 mb (Stone, IAEA, INDC(NDS)-0833, 2021). A site's number counts its element's sites in the structure's order.", "The isomer shift is against InSb, from the density at the nucleus by a straight line that is fitted to the measured shifts of 16 sites. In our tests that line put InSb itself at +0.47 mm/s, and not at zero. How well it ranks similar crystals hasn't been tested.", "Spin–orbit coupling is left out, which can move the gradients at and beside Sb. In our tests it moved some heavy elements' by next to nothing, and Bi's in Bi₂Se₃ by over half.", "The remaining notes are on the crystal's structure and ground state.", "The gap in r²SCAN is typically 20 to 30% too narrow, by our tests."], "structure": {"cell": {"a": 8.567, "c": 22.251}, "sites": [["Nb", "3a", 0, 0, -0.0004], ["Sb", "3a", 0, 0, 0.2147], ["Sb", "3a", 0, 0, 0.4988], ["Sb", "3a", 0, 0, 0.7181], ["P", "9b", 0.0528, 0.6769, 0.2777], ["P", "9b", 0.0801, 0.3839, 0.7778], ["O", "9b", 0.0029, 0.1783, 0.7737], ["O", "9b", 0.0306, 0.8177, 0.9551], ["O", "9b", 0.0657, 0.8452, 0.5613], ["O", "9b", 0.0824, 0.8686, 0.2663], ["O", "9b", 0.1583, 0.7005, 0.3369], ["O", "9b", 0.1628, 0.3944, 0.1184], ["O", "9b", 0.1883, 0.4648, 0.7198], ["O", "9b", 0.2131, 0.4462, 0.8322]], "relaxed_in": "r²SCAN", "starting_structure": "a calculated one from the Alexandria database"}, "values": {"sites": {"Sb1": {"isomer_shift_mm_per_s": 9.6, "quadrupole_coupling_mm_per_s": -0.22, "Vzz_1e21_V_per_m2": 0.49, "asymmetry": 0, "Vzz_axis": "along c"}, "Sb2": {"isomer_shift_mm_per_s": -12.38, "quadrupole_coupling_mm_per_s": 2.48, "Vzz_1e21_V_per_m2": -5.66, "asymmetry": 0, "Vzz_axis": "along c"}, "Sb3": {"isomer_shift_mm_per_s": 9.89, "quadrupole_coupling_mm_per_s": 0.34, "Vzz_1e21_V_per_m2": -0.77, "asymmetry": 0, "Vzz_axis": "along c"}}, "mean_isomer_shift_mm_per_s": 2.37}, "ground_state": {"method": "r²SCAN", "program": "dft", "energy_above_hull_meV_per_atom": 2, "magnetic_order": "none"}, "notes_on_the_results": {"notes": ["By Löwdin's projections, Sb1's valence shell holds 0.92 s and 1.65 p electrons, of which the p orbital along the axis of Vzz holds 0.55 electrons, and the two across it 0.55 each on average; Sb2's valence shell holds 1.89 s and 1.43 p electrons, of which the p orbital along the axis of Vzz holds 0.50 electrons, and the two across it 0.46 each on average; Sb3's valence shell holds 0.91 s and 1.65 p electrons, of which the p orbital along the axis of Vzz holds 0.55 electrons, and the two across it 0.55 each on average. These counts move charge from anions to cations, so they compare only between sites with like neighbours, and to about 0.03 electron. In our tests an imbalance of under 0.2 electron followed the gradient poorly. In a few test crystals an s electron was worth about −19 mm/s of shift, and a p electron +1."]}, "run_times": {"this_property": ["r²SCAN single point with electric field gradients (34 atoms, 98 k-points): 19 s on 16 vCPUs (AMD EPYC).", "r²SCAN single point (34 atoms, 98 k-points): 21 s on 16 vCPUs (AMD EPYC).", "Together these used 11 vCPU-minutes."]}}